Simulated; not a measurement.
{"formula": "MgHgZn2Se4", "space_group": "I-42m", "property": "band gap under pressure", "method": {"name": "r²SCAN+rVV10, from cells of slightly less and more volume with the shape and atoms relaxed, at 0 K", "program": "dft", "known_error": "In our tests of r²SCAN on nine mostly stiff crystals without moments, the gap's dE/d ln V was on average 1.0 eV from the measured one and its dE/dP 7 meV per GPa, though a soft crystal's error per GPa can be many times that."}, "notes": ["The slopes leave out spin–orbit coupling, which can change them.", "The remaining notes are on the crystal's structure and ground state.", "The gap in r²SCAN+rVV10 is typically 20 to 30% too narrow, by our tests.", "With spin–orbit coupling a gap in r²SCAN+rVV10 is usually too narrow, so it needn't be nearer the real one than the gap without."], "values": {"gap_slope_with_pressure_meV_per_GPa": 56.1, "gap_slope_with_log_volume_eV": -3.32, "least_direct_gap_slope_with_log_volume_eV": -3.32, "hydrostatic_bulk_modulus_GPa": 59.1}, "structure": {"cell": {"a": 5.789, "c": 11.845}, "sites": [["Mg", "2a", 0, 0, 0], ["Hg", "2b", 0, 0, 0.5], ["Zn", "4d", 0, 0.5, 0.25], ["Se", "8i", 0.2421, 0.2421, 0.1352]], "relaxed_in": "r²SCAN+rVV10", "starting_structure": "a calculated one from the Alexandria database"}, "ground_state": {"method": "r²SCAN+rVV10", "program": "dft", "energy_above_hull_meV_per_atom": 29, "band_gap_eV": 1.45, "band_gap_with_spin_orbit_eV": 1.34, "magnetic_order": "none"}, "notes_on_the_results": {"notes": ["With 2% less and more volume (steps of 0.02 in ln V), and the shape and atoms relaxed, the pressure changes by +1.23 and −1.13 GPa, which is a bulk modulus of 59.1 GPa. Each 1% of volume changes a by 0.37% and c by 0.27%.", "The r²SCAN+rVV10 gap changes by +67 meV when squeezed and by −66 meV when stretched, so dE/d ln V is −3.32 eV and dE/dP is 56.1 meV per GPa.", "The gap stays direct, so the least direct gap has nearly the same slope."]}, "run_times": {"this_property": ["r²SCAN+rVV10 relaxation in a fixed cell, 5 runs (8 atoms, 200 k-points): from 5 s (1 step) to 11 s (2 steps) on 16 vCPUs, summing to 42 s.", "r²SCAN+rVV10 single point with band energies, 3 runs (8 atoms, 75 k-points, bands at 37 k-points): 9 to 11 s each on 4 vCPUs (AMD EPYC), summing to 30 s.", "Together these used 13 vCPU-minutes."]}}